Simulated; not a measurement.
{"formula": "Mg3CdO4", "space_group": "Pmn2_1", "property": "Seebeck coefficient against doping and temperature", "of": {"carriers": "holes"}, "method": {"name": "Boltzmann equation at a constant relaxation time, on HSE06's bands with spin–orbit coupling, as our own script fitted them to its levels and r²SCAN's", "program": "The DFT code and BoltzTraP2 26.3.1", "known_error": "In our only tests with gaps over 1 eV in r²SCAN, on three oxides and TiCoSb, whose gaps reach 2.2 eV, it fell short of all 14 measured coefficients, typically by a third."}, "notes": ["BoltzTraP2 interpolated the bands from 238 k-points that symmetry leaves distinct, and misses further points near the edges by about 2 meV.", "Each mass is that of one parabolic band with as many holes and the same conductivity or Seebeck coefficient.", "The values without an axis are for grains of all orientations side by side.", "While one sign of carrier conducts, the coefficient depends on how the relaxation time changes with energy, and not on its length. The second set of values has scattering in proportion to the density of states, which in doped crystals missed measurements by more, nearly always falling short, and sometimes had the wrong sign.", "Doping only moves the Fermi level in the static crystal's bands, which is crude at 10²¹ per cm³. Phonon drag and polarons are left out, and whether the crystal can be so doped or so heated isn't calculated.", "The remaining notes are on the crystal's structure and ground state.", "The gap in r²SCAN is typically 20 to 30% too narrow, by our tests."], "caution": "Some of these results are doubtful; see the notes after them.", "structure": {"cell": {"a": 6.705, "b": 5.798, "c": 5.269}, "sites": [["Mg", "2a", 0, 0.1748, 0], ["Mg", "4b", 0.2488, 0.6642, 0.0006], ["Cd", "2a", 0, 0.8355, 0.5057], ["O", "2a", 0, 0.1978, 0.6256], ["O", "2a", 0, 0.8402, 0.0797], ["O", "4b", 0.2311, 0.3457, 0.127]], "relaxed_in": "r²SCAN", "starting_structure": "a calculated one from the Alexandria database"}, "values": {"net_doping_per_cm3": [1e+18, 1e+19, 1e+20, 1e+21], "seebeck_coefficient_microvolt_per_K": {"300 K": [725, 527, 330, 146], "600 K": [801, 603, 405, 210], "900 K": [842, 644, 445, 248]}, "seebeck_coefficient_with_scattering_by_density_of_states_microvolt_per_K": {"300 K": [668, 470, 274, 96], "600 K": [751, 552, 355, 162], "900 K": [798, 600, 402, 206]}, "seebeck_coefficient_by_axis_microvolt_per_K": {"a": {"300 K": [750, 552, 355, 175], "600 K": [859, 661, 463, 271], "900 K": [901, 703, 505, 308]}, "b": {"300 K": [684, 486, 288, 95], "600 K": [776, 578, 381, 194], "900 K": [868, 670, 473, 286]}, "c": {"300 K": [726, 528, 331, 146], "600 K": [793, 594, 396, 199], "900 K": [825, 626, 428, 229]}}, "conductivity_over_relaxation_time_1e18_per_ohm_m_s": {"300 K": [0.012, 0.12, 1.2, 11], "600 K": [0.0086, 0.086, 0.85, 7.9], "900 K": [0.0062, 0.062, 0.62, 5.8]}, "conductivity_over_relaxation_time_by_axis_1e18_per_ohm_m_s": {"a": {"300 K": [0.0037, 0.037, 0.37, 3.7], "600 K": [0.0037, 0.037, 0.37, 3.7], "900 K": [0.0036, 0.036, 0.36, 3.5]}, "b": {"300 K": [0.0028, 0.028, 0.27, 2.0], "600 K": [0.0014, 0.014, 0.14, 1.2], "900 K": [0.001, 0.01, 0.1, 0.95]}, "c": {"300 K": [0.029, 0.29, 2.9, 27], "600 K": [0.021, 0.21, 2.0, 19], "900 K": [0.014, 0.14, 1.4, 13]}}, "fermi_level_below_the_valence_band_top_eV": {"300 K": [-0.16, -0.1, -0.03, 0.04], "600 K": [-0.37, -0.25, -0.13, -0.01], "900 K": [-0.62, -0.44, -0.26, -0.07]}, "conductivity_mass_in_electron_masses": {"300 K": [2.4, 2.4, 2.4, 2.6], "600 K": [3.3, 3.3, 3.3, 3.6], "900 K": [4.5, 4.5, 4.6, 4.9]}, "seebeck_mass_in_electron_masses": {"300 K": [6.0, 6.0, 6.0, 5.9], "600 K": [5.4, 5.4, 5.4, 5.2], "900 K": [4.9, 4.9, 4.9, 4.8]}, "highest_power_factor_over_relaxation_time_1e10_W_per_m_K2_s": {"300 K": 23, "600 K": 35, "900 K": 36}, "doping_at_that_power_factor_per_cm3": {"300 K": 8e+20, "600 K": 1e+21, "900 K": 1e+21}, "seebeck_coefficient_at_that_power_factor_microvolt_per_K": {"300 K": 160, "600 K": 210, "900 K": 248}, "gap_of_these_bands_eV": 3.72}, "ground_state": {"method": "r²SCAN", "program": "dft", "energy_above_hull_meV_per_atom": 106, "magnetic_order": "none"}, "notes_on_the_results": {"notes": ["The bands are r²SCAN's, corrected by a fit to HSE06's own levels at 40 k-points. Near the edges the fit misses a point that is left out of it by about 3 meV, on average.", "The bands have a gap of 3.72 eV, against a gap of 2.77 eV in r²SCAN with spin–orbit coupling.", "Within 0.3 eV of their top, the valence bands have maxima at the zone-boundary point k = (0.5, 0, 0.5) (one valley, shared by 2 bands), at Γ (one valley, 0.11 eV lower), at Γ (one valley, 0.14 eV lower), at Γ (one valley, 0.16 eV lower) and further off at other points. Here k is in the reciprocal axes of the conventional cell. Valleys with a barrier of under 15 meV between them count as one.", "The highest power factor is sought among the dopings of 10¹⁷ to 10²¹ per cm³ that give the coefficient the carriers' own sign, and leave the Fermi level within 0.5 eV of the gap. At 600 and 900 K it is still rising at one of those limits.", "The remaining notes are on the crystal's structure and ground state.", "Another structure of this formula, one built by analogy with a form of Ca₃CdO₄, in space group Cmmm, lies 29 meV per atom below the crystal."]}, "run_times": {"this_property": ["r²SCAN+SOC single point with band energies, 7 runs (16 atoms, 48 k-points): from 14 s (bands at 10 k-points) to 38 s (bands at 71 k-points) on 16 vCPUs (AMD EPYC), summing to 2.6 min.", "Gaussian-process model of a hybrid's correction to the bands, 3 runs: 2 to 3 s each on 4 vCPUs (AMD EPYC), summing to 7 s.", "HSE06+SOC single point with band energies, 3 runs (16 atoms, 24 k-points, light settings): from 2.1 min (bands at 9 k-points) to 3.0 min (bands at 12 k-points) on 16 vCPUs (AMD EPYC), summing to 8.0 min.", "BoltzTraP2, band interpolation and Boltzmann transport (16 atoms, 34 bands, 238 irreducible k-points): 12 s on 4 vCPUs (AMD EPYC).", "BoltzTraP2, band interpolation and search for valleys (16 atoms, 34 bands, 238 irreducible k-points): 4 s on 4 vCPUs (AMD EPYC).", "Together these used 2.9 vCPU-hours."]}}